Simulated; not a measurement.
{"material": "amorphous Nd₂O₃ on monolayer MoSe₂", "family": "amorphous insulators on monolayer channels", "design": {"channel": "MoSe2", "host": "Nd", "guest": null, "share": 0.4, "nitrogen": 0}, "what": "one periodic stack of partly crystallised Nd₂O₃ and monolayer MoSe₂, with two interfaces", "formula": "Mo12Nd44H8O70Se24", "method": "A stack is periodic, with one perfect trigonal prismatic sheet of 12 formula units between the two faces of a film of the insulator. The film was melted and quenched alone by the learned potential PET-MAD, with every mass set to 25 u, and four hydrogens on each face, which extra anions balance (two H₂O in an oxide). Restraints kept it within 21 Å, the anions apart, and each hydrogen on an anion near its face. That potential, with D3's dispersion, laid the sheet on the film and set the stack's height. Then r²SCAN+rVV10 relaxed its atoms for up to about eight steps at Γ, and r²SCAN at one other k-point lined up the sheet and the film's middle by the potentials at their atoms. The insulator's edges are medians over 6 cells of the glass alone, which PET-MAD quenched and r²SCAN relaxed. They are from PBE0 with 1/ε∞ of exact exchange, in one snapshot of PET-MAD's zero-point and 300 K vibrations. The sheet is cut from the 2H crystal, as r²SCAN+rVV10 relaxes that. Its edges are the free sheet's in HSE06, each moved as spin–orbit coupling moves r²SCAN's. The code is our DFT code, but for the crystal, the spin–orbit shifts and the glass's ε∞, which are VASP's.", "check_against_measurements": {"summary": "This method failed its check, against 20 barriers for holes by photoemission on MoS₂ and WS₂ of one or more layers. A change of insulator was 1.31 eV off (root mean square), where 0.5 was allowed and predicting no change gives 1.28. The values were 1.0 eV off, and the worst, one each of TiO₂ and ZnO, 2.5 eV. Three changes of channel on silica were 0.95 eV off, against 0.57. Six conduction edges by internal photoemission were from 0.4 eV too low to 1.4 eV too high. These figures are from before hydrogen was tethered to the anions in the melt. The channel's gap, which the barrier for electrons subtracts, is unchecked, as are the density, the permittivity and the bonds.", "properties": {}}, "known_limit": "Where our DFT code holds a lanthanide's 4f shell in the core, it uses pslibrary's PAW files with an added f projector. That projector was set by agreement with VASP, so a repeat in VASP isn't wholly independent.", "caveats": ["The barriers rest on the dipoles of the film's faces, which the potential and the assumed amount of hydrogen set, and the standard errors leave that out. The potential feels no long-range field, and nothing keeps a film unpolarised. So a stack's barriers are for the film's middle, between faces whose own can differ by 2 eV. An insulator that is grown on a sheet may meet it quite differently, and its screening of the sheet's gap isn't included.", "A stack has a gap if r²SCAN gives it over 0.3 eV at its one k-point. The others are averaged in, and the mean is unsound if they are the majority.", "The learned potential treated Nd as La. DFT has Nd with its 4f shell in the core, so the edges leave out any 4f levels.", "By our own rule, a cell is partly crystallised if its cations' strongest Bragg peak is over half a perfect crystal's. Glassy ones have 0.15 to 0.4 of it, and some lie between.", "The hybrid's gaps of these glasses can miss those of real films by about 2 eV either way. Silica's is 9.9 eV against a measured 8.9 (Afanas'ev and Stesmans, 2000).", "The quick quench leaves defects in some films, such as molecules of water, or silicon with under four anions."], "caution": "Some of these results are doubtful; see the notes after them.", "this_stack": {"electron_barrier_ev": 3.814, "hole_barrier_ev": -0.661, "r2scan_gap_at_one_k_point_ev": 0.069}, "mean_of_all_stacks": {"electron_barrier_ev": 3.216, "hole_barrier_ev": -0.063, "percent_with_a_gap": 87.5}, "partly_crystallised": true, "strongest_bragg_peak_of_the_cations": 0.629, "closest_pair_across_without_hydrogen": {"atoms": "Se–Nd", "angstrom": 3.17}, "hydrogens_on_no_anion": 0, "oxygens_with_two_or_more_hydrogens": 0, "quench_ps": 15.6, "structure_from_learned_potential": {"lattice_angstrom": [[11.46, 0.0, 0.0], [-5.73, 9.924, 0.0], [0.0, 0.0, 26.269]], "sites_fractional": [["Mo", 0.1475, 0.6689, 0.0495], ["Se", 0.8148, 0.3375, 0.9912], ["Se", 0.8155, 0.3383, 0.1144], ["Mo", 0.316, 0.0052, 0.0497], ["Se", 0.9801, 0.6694, 0.9871], ["Se", 0.9823, 0.6729, 0.1124], ["Mo", 0.1497, 0.1736, 0.0507], ["Se", 0.8147, 0.8384, 0.9871], ["Se", 0.8161, 0.838, 0.1138], ["Mo", 0.3159, 0.5059, 0.0509], ["Se", 0.9827, 0.1722, 0.9883], ["Se", 0.9823, 0.171, 0.1141], ["Mo", 0.4854, 0.8381, 0.0494], ["Se", 0.1486, 0.5028, 0.987], ["Se", 0.15, 0.5063, 0.1141], ["Mo", 0.4826, 0.3376, 0.0518], ["Se", 0.1496, 0.0065, 0.987], ["Se", 0.1468, 0.0048, 0.1117], ["Mo", 0.6487, 0.672, 0.0508], ["Se", 0.3179, 0.3397, 0.9894], ["Se", 0.3155, 0.3388, 0.1142], ["Mo", 0.8156, 0.0048, 0.0508], ["Se", 0.4823, 0.6705, 0.987], ["Se", 0.4831, 0.6727, 0.1135], ["Mo", 0.6472, 0.169, 0.0518], ["Se", 0.3157, 0.8373, 0.9867], ["Se", 0.3169, 0.835, 0.1102], ["Mo", 0.8142, 0.5055, 0.0514], ["Se", 0.4838, 0.1724, 0.988], ["Se", 0.4809, 0.1695, 0.1145], ["Mo", 0.9809, 0.8378, 0.0495], ["Se", 0.6474, 0.5049, 0.9887], ["Se", 0.6489, 0.5061, 0.1148], ["Mo", 0.9847, 0.339, 0.0518], ["Se", 0.6507, 0.0065, 0.9873], ["Se", 0.6486, 0.0028, 0.1139], ["O", 0.7301, 0.1599, 0.8163], ["O", 0.3469, 0.5112, 0.7475], ["Nd", 0.2664, 0.9411, 0.2129], ["O", 0.756, 0.2439, 0.2513], ["Nd", 0.2531, 0.6866, 0.3035], ["Nd", 0.1287, 0.6926, 0.8067], ["O", 0.4003, 0.113, 0.8475], ["Nd", 0.7955, 0.6849, 0.852], ["O", 0.6876, 0.9514, 0.4435], ["O", 0.6139, 0.6832, 0.7033], ["Nd", 0.1885, 0.1007, 0.6931], ["O", 0.1813, 0.055, 0.5903], ["Nd", 0.4292, 0.4889, 0.4512], ["Nd", 0.0415, 0.8315, 0.3699], ["O", 0.4145, 0.3991, 0.6499], ["Nd", 0.6069, 0.5966, 0.6111], ["O", 0.7168, 0.2057, 0.7056], ["O", 0.7038, 0.4714, 0.2778], ["Nd", 0.0382, 0.5092, 0.4041], ["O", 0.3942, 0.0886, 0.6887], ["Nd", 0.7135, 0.7807, 0.4826], ["O", 0.7672, 0.2315, 0.5928], ["O", 0.5093, 0.9883, 0.6042], ["O", 0.0229, 0.4463, 0.6299], ["O", 0.3093, 0.6359, 0.8397], ["Nd", 0.8203, 0.3993, 0.7622], ["O", 0.1452, 0.6312, 0.7243], ["O", 0.2506, 0.9083, 0.7741], ["Nd", 0.3347, 0.9956, 0.5562], ["Nd", 0.2617, 0.8307, 0.6825], ["Nd", 0.8558, 0.0605, 0.7752], ["O", 0.2713, 0.2841, 0.8693], ["Nd", 0.3201, 0.675, 0.5503], ["O", 0.5747, 0.5472, 0.5196], ["O", 0.8299, 0.7355, 0.627], ["Nd", 0.8594, 0.7739, 0.7194], ["O", 0.9779, 0.2514, 0.4059], ["O", 0.1183, 0.2296, 0.6427], ["Nd", 0.5932, 0.8726, 0.6586], ["Nd", 0.5072, 0.331, 0.8617], ["Nd", 0.2268, 0.4791, 0.6698], ["O", 0.0236, 0.9974, 0.759], ["O", 0.9015, 0.5333, 0.5454], ["Nd", 0.0378, 0.7309, 0.5028], ["Nd", 0.5536, 0.0524, 0.2956], ["Nd", 0.1729, 0.375, 0.8041], ["O", 0.9387, 0.133, 0.5351], ["O", 0.0505, 0.8221, 0.8711], ["O", 0.62, 0.6418, 0.4053], ["O", 0.8264, 0.7384, 0.321], ["O", 0.799, 0.2889, 0.4872], ["Nd", 0.2311, 0.1489, 0.2988], ["O", 0.2385, 0.4598, 0.5668], ["Nd", 0.9415, 0.956, 0.5927], ["Nd", 0.7271, 0.5141, 0.3697], ["O", 0.0138, 0.2895, 0.7383], ["Nd", 0.7128, 0.8498, 0.3555], ["O", 0.3928, 0.1254, 0.2617], ["O", 0.2121, 0.7446, 0.383], ["O", 0.5722, 0.5428, 0.8212], ["O", 0.4826, 0.8159, 0.3443], ["O", 0.9865, 0.1753, 0.8437], ["Nd", 0.9915, 0.38, 0.5405], ["Nd", 0.5907, 0.2315, 0.6398], ["O", 0.2349, 0.9235, 0.4727], ["O", 0.1445, 0.4709, 0.3324], ["Nd", 0.5044, 0.4304, 0.7332], ["O", 0.3951, 0.8777, 0.2487], ["Nd", 0.9416, 0.2773, 0.3085], ["O", 0.7678, 0.5104, 0.7026], ["O", 0.0737, 0.2007, 0.2583], ["O", 0.5943, 0.3166, 0.7825], ["Nd", 0.4968, 0.0768, 0.7729], ["O", 0.0724, 0.8508, 0.6778], ["O", 0.4965, 0.0773, 0.3775], ["Nd", 0.674, 0.3942, 0.5176], ["Nd", 0.2843, 0.2823, 0.5726], ["O", 0.2651, 0.26, 0.4761], ["O", 0.2934, 0.2396, 0.7663], ["Nd", 0.0288, 0.1135, 0.4503], ["Nd", 0.5149, 0.7107, 0.7836], ["O", 0.9256, 0.8538, 0.5168], ["O", 0.754, 0.8264, 0.802], ["O", 0.512, 0.0479, 0.4863], ["O", 0.8306, 0.9841, 0.6781], ["O", 0.3765, 0.6928, 0.6391], ["O", 0.4442, 0.6947, 0.4761], ["O", 0.7542, 0.4409, 0.8789], ["Nd", 0.7267, 0.1688, 0.414], ["Nd", 0.6838, 0.0536, 0.5362], ["Nd", 0.1799, 0.0498, 0.8254], ["Nd", 0.9074, 0.6703, 0.2547], ["O", 0.1941, 0.0835, 0.3797], ["Nd", 0.9236, 0.5887, 0.6312], ["Nd", 0.8697, 0.2695, 0.878], ["O", 0.0042, 0.637, 0.3182], ["O", 0.9028, 0.6508, 0.7903], ["O", 0.1804, 0.7651, 0.5818], ["Nd", 0.3782, 0.1405, 0.4365], ["O", 0.1117, 0.9226, 0.2758], ["O", 0.6857, 0.4521, 0.6036], ["O", 0.0043, 0.4453, 0.8292], ["O", 0.1202, 0.6853, 0.2213], ["O", 0.8224, 0.3653, 0.3652], ["O", 0.9029, 0.9101, 0.4087], ["O", 0.4669, 0.2302, 0.5567], ["O", 0.916, 0.632, 0.4251], ["O", 0.7567, 0.0711, 0.3318], ["O", 0.5553, 0.3676, 0.4317], ["Nd", 0.9054, 0.2184, 0.659], ["O", 0.6764, 0.8483, 0.5707], ["O", 0.5058, 0.884, 0.7383], ["Nd", 0.4198, 0.8542, 0.4248], ["O", 0.1314, 0.5733, 0.4881], ["H", 0.7569, 0.2612, 0.2155], ["H", 0.1289, 0.6413, 0.1914], ["H", 0.7003, 0.3872, 0.269], ["H", 0.0452, 0.1747, 0.2236], ["H", 0.2345, 0.2791, 0.9028], ["H", 0.0792, 0.8353, 0.9061], ["H", 0.7794, 0.4574, 0.9144], ["H", 0.3172, 0.64, 0.8762]]}, "structure_after_r2scan": {"lattice_angstrom": [[11.46, 0.0, 0.0], [-5.73, 9.924, 0.0], [0.0, 0.0, 26.269]], "sites_fractional": [["Mo", 0.0805, 0.6316, 0.0478], ["Se", 0.7489, 0.2983, 0.9868], ["Se", 0.7482, 0.2994, 0.1119], ["Mo", 0.2498, 0.9675, 0.0473], ["Se", 0.916, 0.6345, 0.9851], ["Se", 0.9159, 0.633, 0.1119], ["Mo", 0.0831, 0.1342, 0.0492], ["Se", 0.7496, 0.7999, 0.9853], ["Se", 0.7493, 0.7998, 0.1114], ["Mo", 0.2497, 0.4667, 0.0488], ["Se", 0.9162, 0.1334, 0.9857], ["Se", 0.9153, 0.1325, 0.1124], ["Mo", 0.4193, 0.8006, 0.0469], ["Se", 0.0826, 0.4655, 0.9852], ["Se", 0.0831, 0.4674, 0.112], ["Mo", 0.4149, 0.2997, 0.0489], ["Se", 0.0823, 0.9681, 0.9852], ["Se", 0.0837, 0.9663, 0.1118], ["Mo", 0.5822, 0.6329, 0.0483], ["Se", 0.2486, 0.2998, 0.9862], ["Se", 0.2494, 0.3007, 0.1124], ["Mo", 0.7486, 0.9668, 0.0485], ["Se", 0.416, 0.6315, 0.9845], ["Se", 0.4169, 0.6346, 0.1114], ["Mo", 0.5817, 0.1303, 0.0484], ["Se", 0.2492, 0.7993, 0.9843], ["Se", 0.2511, 0.7984, 0.1085], ["Mo", 0.7495, 0.4677, 0.0485], ["Se", 0.4167, 0.1342, 0.9848], ["Se", 0.4164, 0.1331, 0.1111], ["Mo", 0.9165, 0.7996, 0.0485], ["Se", 0.5806, 0.4656, 0.9854], ["Se", 0.5827, 0.467, 0.1118], ["Mo", 0.9168, 0.2997, 0.0494], ["Se", 0.5843, 0.9674, 0.9841], ["Se", 0.582, 0.9651, 0.1118], ["O", 0.7436, 0.1722, 0.8147], ["O", 0.3513, 0.4997, 0.7434], ["Nd", 0.3011, 0.9529, 0.2135], ["O", 0.7782, 0.2356, 0.2559], ["Nd", 0.2739, 0.7126, 0.3124], ["Nd", 0.1301, 0.6982, 0.7915], ["O", 0.4181, 0.1075, 0.8479], ["Nd", 0.8017, 0.6787, 0.8375], ["O", 0.7105, 0.9711, 0.4472], ["O", 0.632, 0.689, 0.7021], ["Nd", 0.217, 0.1125, 0.6921], ["O", 0.205, 0.0677, 0.59], ["Nd", 0.4687, 0.5097, 0.4563], ["Nd", 0.0757, 0.8556, 0.3885], ["O", 0.4374, 0.4147, 0.6458], ["Nd", 0.6291, 0.6174, 0.6123], ["O", 0.7224, 0.1762, 0.7045], ["O", 0.7455, 0.5118, 0.2846], ["Nd", 0.064, 0.5283, 0.4084], ["O", 0.4174, 0.0964, 0.6834], ["Nd", 0.7465, 0.8021, 0.488], ["O", 0.7915, 0.2331, 0.5962], ["O", 0.5268, 0.9942, 0.6009], ["O", 0.0397, 0.4477, 0.6323], ["O", 0.3064, 0.6397, 0.8265], ["Nd", 0.8303, 0.3753, 0.7559], ["O", 0.1555, 0.6427, 0.7129], ["O", 0.2619, 0.9208, 0.7681], ["Nd", 0.3596, 0.0127, 0.5541], ["Nd", 0.286, 0.8458, 0.6738], ["Nd", 0.8689, 0.0732, 0.7788], ["O", 0.2768, 0.286, 0.8609], ["Nd", 0.3385, 0.6793, 0.5499], ["O", 0.6086, 0.5702, 0.5226], ["O", 0.8522, 0.7446, 0.6325], ["Nd", 0.8833, 0.8151, 0.7163], ["O", 0.0034, 0.2787, 0.4087], ["O", 0.143, 0.2408, 0.6456], ["Nd", 0.6164, 0.8986, 0.6571], ["Nd", 0.5087, 0.33, 0.8494], ["Nd", 0.2535, 0.4898, 0.6632], ["O", 0.0471, 0.0266, 0.7588], ["O", 0.9239, 0.5403, 0.5521], ["Nd", 0.0647, 0.7372, 0.5109], ["Nd", 0.577, 0.0531, 0.3009], ["Nd", 0.1752, 0.3905, 0.801], ["O", 0.9665, 0.1429, 0.5343], ["O", 0.0517, 0.8193, 0.8611], ["O", 0.6558, 0.6662, 0.411], ["O", 0.8721, 0.78, 0.3336], ["O", 0.8115, 0.2931, 0.4926], ["Nd", 0.2542, 0.1508, 0.299], ["O", 0.2547, 0.4629, 0.567], ["Nd", 0.9667, 0.9643, 0.5937], ["Nd", 0.7645, 0.5443, 0.3771], ["O", 0.0065, 0.2961, 0.7414], ["Nd", 0.7493, 0.8783, 0.3664], ["O", 0.4234, 0.1345, 0.2613], ["O", 0.2428, 0.7597, 0.3936], ["O", 0.5807, 0.5457, 0.8118], ["O", 0.5136, 0.8398, 0.3466], ["O", 0.9982, 0.2014, 0.8486], ["Nd", 0.0082, 0.3886, 0.5449], ["Nd", 0.6193, 0.2431, 0.6389], ["O", 0.24, 0.9438, 0.4743], ["O", 0.1621, 0.4948, 0.3327], ["Nd", 0.5265, 0.4341, 0.7283], ["O", 0.4174, 0.8797, 0.2501], ["Nd", 0.9635, 0.2938, 0.3159], ["O", 0.7515, 0.4567, 0.6933], ["O", 0.0868, 0.2008, 0.2708], ["O", 0.6161, 0.3193, 0.7798], ["Nd", 0.5036, 0.0798, 0.7669], ["O", 0.0964, 0.8766, 0.6761], ["O", 0.5247, 0.096, 0.3797], ["Nd", 0.7003, 0.4128, 0.5199], ["Nd", 0.3097, 0.2919, 0.573], ["O", 0.2973, 0.2803, 0.4769], ["O", 0.3431, 0.2343, 0.7654], ["Nd", 0.0623, 0.1489, 0.4543], ["Nd", 0.5219, 0.7084, 0.7738], ["O", 0.9378, 0.8355, 0.527], ["O", 0.763, 0.837, 0.7985], ["O", 0.5247, 0.0564, 0.4864], ["O", 0.8492, 0.9912, 0.6803], ["O", 0.418, 0.6997, 0.6337], ["O", 0.4697, 0.7104, 0.4793], ["O", 0.7445, 0.451, 0.8802], ["Nd", 0.7485, 0.1921, 0.416], ["Nd", 0.7035, 0.0663, 0.5359], ["Nd", 0.2024, 0.0505, 0.8203], ["Nd", 0.9497, 0.7165, 0.267], ["O", 0.2272, 0.0967, 0.3801], ["Nd", 0.9331, 0.5881, 0.6362], ["Nd", 0.8762, 0.2911, 0.8753], ["O", 0.0474, 0.6796, 0.3292], ["O", 0.9076, 0.6547, 0.7734], ["O", 0.2174, 0.7848, 0.5835], ["Nd", 0.4055, 0.1573, 0.4383], ["O", 0.1384, 0.9439, 0.2668], ["O", 0.7055, 0.4673, 0.6041], ["O", 0.0073, 0.4613, 0.8249], ["O", 0.1341, 0.7092, 0.2237], ["O", 0.8509, 0.3906, 0.3685], ["O", 0.934, 0.9348, 0.4231], ["O", 0.4945, 0.2455, 0.5565], ["O", 0.9443, 0.6479, 0.4337], ["O", 0.782, 0.088, 0.3392], ["O", 0.5911, 0.3868, 0.435], ["Nd", 0.9301, 0.2221, 0.6596], ["O", 0.7101, 0.8715, 0.5726], ["O", 0.5032, 0.8817, 0.7332], ["Nd", 0.4569, 0.8721, 0.428], ["O", 0.1456, 0.5776, 0.4927], ["H", 0.7633, 0.2868, 0.23], ["H", 0.1381, 0.6444, 0.2015], ["H", 0.7338, 0.423, 0.2791], ["H", 0.0274, 0.1325, 0.2472], ["H", 0.2111, 0.2641, 0.8876], ["H", 0.0832, 0.8212, 0.8953], ["H", 0.7627, 0.4724, 0.9158], ["H", 0.3146, 0.6534, 0.8629]]}, "definitions": "The barrier for holes is the channel's valence edge less the insulator's, and that for electrons is the insulator's conduction edge less the channel's. By our own rule, the glass's valence edge passes over one filled level for every 20 anions, which in oxides usually puts it 0.2 to 0.7 eV under the highest, and with nitrogen can put it further. Its conduction edge passes over up to as many empty levels that are spread over fewer than ten atoms.", "notes_on_the_results": {"caveats": ["Half or more of this design's stacks partly crystallised, so its mean barriers aren't those of a wholly amorphous insulator."]}, "run_times": ["r²SCAN and HSE06 on the channel in our DFT code, 2 runs (3 to 12 atoms): 10 to 58 s each on 16 vCPUs (AMD EPYC).", "melt, quench and vibrations of the glass with PET-MAD, 6 runs (95 atoms): 1,860 to 2,078 s each on 4 vCPUs (AMD EPYC).", "r²SCAN relaxation of the glass in our DFT code, 6 runs (95 atoms): 143 to 691 s each on 16 vCPUs (AMD EPYC, Intel Xeon).", "levels of the glass in our DFT code, once with HSE06 and twice with dielectric-dependent PBE0, 6 runs (95 atoms): 255 to 420 s each on 16 vCPUs (AMD EPYC, Intel Xeon).", "melt and quench of the film with PET-MAD, 16 runs (122 atoms): 848 to 1,740 s each on 4 vCPUs (AMD EPYC, Intel Xeon).", "relaxation of the sheet on the film with PET-MAD and D3, 16 runs (158 atoms): 372 to 625 s each on 4 vCPUs (AMD EPYC).", "r²SCAN+rVV10 relaxation of the stack in our DFT code, 16 runs (158 atoms): 96 to 203 s each on 16 vCPUs (AMD EPYC, Intel Xeon)."]}